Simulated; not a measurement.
{"formula": "AgZnPS4", "space_group": "Pna2_1", "property": "second-order optical susceptibility", "method": {"name": "r²SCAN perturbation theory to third order, for the electrons at low frequency with the ions held", "program": "The DFT code, with our own scripts for the figures over directions", "known_error": "In our tests on 17 crystals with gaps over 1.5 eV in r²SCAN, a main entry was typically 15% from the one measured with infrared light and at worst 3 times it, in NaNO₂, and small entries were far rougher."}, "notes": ["The response has local fields but no excitons, and keeps r²SCAN's own gap, which is about 2.6 eV on its k-mesh, though a mesh can miss the band edges.", "d is half of χ⁽²⁾, in Voigt's notation with x, y and z along a, b and c. Symmetry, and Kleinman's at low frequency, gives the entries that aren't listed, and all change sign in the inverted crystal.", "A powder's d is Kurtz and Perry's root mean square over orientations, which ignores phase matching. The largest d is a size, without its sign.", "Miller's ratio is the powder's d over the cube of the mean linear susceptibility.", "The remaining notes are on the crystal's structure and ground state.", "r²SCAN puts Cu's and Ag's filled d levels too high, so such a compound's gap is typically 0.6 to 1.1 eV too narrow, and can close."], "values": {"powder_d_pm_per_V": 10.7, "largest_d_with_pump_and_harmonic_polarised_alike_pm_per_V": 19.9, "light_polarised_for_that_d": "along c", "d_pm_per_V": {"d33": 19.9, "d31": -10.5, "d32": -8.69}, "refractive_indices_for_light_polarised": {"along a": 2.369, "along b": 2.433, "along c": 2.427}, "miller_ratio_pm_per_V": 0.096}, "structure": {"cell": {"a": 12.589, "b": 7.609, "c": 6.117}, "sites": [["Ag", "4a", 0.0731, 0.2195, 0], ["Zn", "4a", 0.1589, 0.4846, 0.4966], ["P", "4a", 0.0952, 0.7314, 0.9945], ["S", "4a", 0.0624, 0.2326, 0.4133], ["S", "4a", 0.113, 0.7482, 0.3295], ["S", "4a", 0.168, 0.9465, 0.8549], ["S", "4a", 0.1696, 0.5099, 0.881]], "relaxed_in": "r²SCAN", "starting_structure": "a measured one from the Crystallography Open Database"}, "ground_state": {"method": "r²SCAN", "program": "dft", "energy_above_hull_meV_per_atom": 0, "magnetic_order": "none"}, "run_times": {"this_property": ["r²SCAN DFPT Raman tensors and χ⁽²⁾ with their ground state (28 atoms, 24 k-points, 90-point k-mesh for the density and further k-points of its own for the field's response): 7.8 min on 16 vCPUs (AMD EPYC)."]}}